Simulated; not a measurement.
{"formula": "La2ThTaO6Cl3", "space_group": "Pm", "property": "relaxed structure and formation energy", "method": {"name": "r²SCAN", "program": "our DFT code", "known_error": "On oxides and halides in our tests, it missed measured formation enthalpies by 0.07 eV per atom and volumes by 1% on average. Its competing phases and elements may have used any of our builds. Put on one zero, their energies agreed within 0.13 meV per atom in nine of ten, but about one magnetic run in fifty ended in another state."}, "notes": ["A learned potential took the relaxation's first steps, and DFT finished it. No distortion of lower symmetry was looked for, except any that an order of spins or orbitals brings, so the crystal may be unstable against one.", "The values with spin–orbit coupling rest on a further run, with no atom moved. All the others leave it out. In our tests on ThN and ThTe, the coupling raised the formation energy by 0.01 eV per atom in our DFT code, but by 0.06 and 0.03 in VASP.", "The hull is built from a list of measured and predicted phases of these elements, in the same method. Most of those were relaxed by a learned potential and then loosely by DFT, which in a few left the potential's cell as it was.", "In our tests the cohesive energies of 22 transition metals missed by 0.4 eV per atom on average, and a compound carries its elements' errors in proportion.", "In our tests the cohesive energies of Th to Cm missed by up to 1 eV per atom.", "A label such as La1 counts that element's sites, in the structure's order.", "The relaxed crystal is itself among the listed phases, one from the Materials Project.", "Thorium has no stable isotope, so this crystal is radioactive.", "In a wide-gap oxide of Ti, V, Nb, Ta, Mo or W, the gap in r²SCAN is typically 0 to 15% below the measured edge of absorption, by our tests."], "values": {"formation_energy_eV_per_atom": -3.486, "energy_above_hull_meV_per_atom": 0, "cohesive_energy_eV_per_atom": 6.77, "band_gap_eV": 4.68, "gap_is_direct": false, "least_direct_gap_eV": 4.72, "density_g_per_cm3": 7.08, "volume_Å3_per_atom": 16.11, "magnetic_order": "none", "formation_energy_with_spin_orbit_eV_per_atom": -3.484, "band_gap_with_spin_orbit_eV": 4.64, "least_direct_gap_with_spin_orbit_eV": 4.7, "dimensions_of_bonding": 3, "is_polar": true, "nearest_neighbours_Å": {"Ta–O": 1.98, "Th–O": 2.29, "La–O": 2.41, "La–Cl": 2.96, "Th–Cl": 3.04}, "neighbours": {"La1, La2 and La3": "6 O at 2.41 to 2.72 Å and 4 Cl at 2.96 to 3.09 Å", "La4": "6 O (2 at 2.43, 2 at 2.50 and 2 at 2.77 Å) and 4 Cl (2 at 3.05, 1 at 3.07 and 1 at 3.08 Å)", "Th1": "6 O (2 at 2.32, 2 at 2.42 and 2 at 2.61 Å) and 4 Cl (1 at 3.08, 1 at 3.09 and 2 at 3.11 Å)", "Th2": "6 O (2 at 2.29, 2 at 2.39 and 2 at 2.73 Å) and 4 Cl (1 at 3.04, 2 at 3.10 and 1 at 3.11 Å)", "Ta1 and Ta2": "6 O at 1.98 to 2.00 Å [TaO₆ trigonal prism]", "O1": "1 Ta at 2.00 Å, 1 Th at 2.39 Å and 2 La at 2.43 and 2.72 Å", "O2 and O4": "1 Ta at 1.98 to 2.00 Å, 1 Th at 2.42 to 2.61 Å and 2 La at 2.43 to 2.68 Å", "O3": "1 Ta at 1.98 Å and 3 La (1 at 2.41, 1 at 2.50 and 1 at 2.60 Å)", "O5": "1 Ta at 2.00 Å, 2 Th at 2.32 and 2.73 Å and 1 La at 2.57 Å", "O6": "1 Ta at 2.00 Å, 1 Th at 2.29 Å and 2 La at 2.54 and 2.77 Å", "Cl1 and Cl3": "2 La at 2.96 to 3.07 Å and 2 Th at 3.10 to 3.11 Å", "Cl2": "4 La (1 at 3.00 and 3 at 3.05 Å)", "Cl4": "2 La at 3.08 Å and 2 Th at 3.09 and 3.11 Å", "Cl5 and Cl6": "1 Th at 3.04 to 3.08 Å and 3 La at 3.07 to 3.09 Å"}, "shortest_distances_of_other_pairs_Å": {"Th–Ta": 3.58, "La–Ta": 3.59, "La–Th": 3.97}, "lowest_mixture_of_other_formulas": [{"formula": "La3TaO4Cl6", "space_group": "P6_3/m", "share_of_atoms": 0.359, "formation_energy_eV_per_atom": -3.12, "structure_is_from": "the Materials Project"}, {"formula": "La2Ta2O7Cl2", "space_group": "C2/m", "share_of_atoms": 0.333, "formation_energy_eV_per_atom": -3.315, "structure_is_by_analogy": true}, {"formula": "ThO2", "space_group": "Fm-3m", "share_of_atoms": 0.231, "formation_energy_eV_per_atom": -4.194, "structure_is_from": "the Materials Project"}, {"formula": "LaOCl", "space_group": "P4/nmm", "share_of_atoms": 0.077, "formation_energy_eV_per_atom": -3.51, "structure_is_from": "the Materials Project"}], "energy_above_that_mixture_meV_per_atom": -23}, "structure": {"cell": {"a": 9.377, "b": 5.465, "c": 9.391, "beta": 119.49}, "sites": [["La", "1a", 0, 0, 0], ["La", "1a", 0.2255, 0, 0.5066], ["La", "1a", 0.5008, 0, 0.285], ["La", "1b", 0.5861, 0.5, 0.678], ["Th", "1b", 0.3243, 0.5, 0.9218], ["Th", "1b", 0.8256, 0.5, 0.181], ["Ta", "1a", 0.5738, 0, 0.929], ["Ta", "1b", 0.2414, 0.5, 0.2602], ["O", "2c", 0.0616, 0.2703, 0.2285], ["O", "2c", 0.2733, 0.2697, 0.1128], ["O", "2c", 0.3831, 0.2654, 0.4324], ["O", "2c", 0.4295, 0.2376, 0.7599], ["O", "2c", 0.5426, 0.2396, 0.0724], ["O", "2c", 0.7517, 0.2372, 0.966], ["Cl", "1a", 0.1504, 0, 0.7866], ["Cl", "1a", 0.7154, 0, 0.6504], ["Cl", "1a", 0.8548, 0, 0.3489], ["Cl", "1b", 0.0975, 0.5, 0.5473], ["Cl", "1b", 0.6744, 0.5, 0.4028], ["Cl", "1b", 0.961, 0.5, 0.8338]], "relaxed_in": "r²SCAN", "before_relaxation": {"source": "a calculated one from the Materials Project", "space_group": "Pm", "cell": {"a": 9.404, "b": 5.484, "c": 9.436, "beta": 119.45}, "sites": [["La", "1a", 0, 0, 0], ["La", "1a", 0.2256, 0, 0.5055], ["La", "1a", 0.5007, 0, 0.2838], ["La", "1b", 0.5869, 0.5, 0.6775], ["Th", "1b", 0.3233, 0.5, 0.92], ["Th", "1b", 0.8249, 0.5, 0.1803], ["Ta", "1a", 0.5734, 0, 0.9272], ["Ta", "1b", 0.2418, 0.5, 0.2599], ["O", "2c", 0.0608, 0.2691, 0.2283], ["O", "2c", 0.2734, 0.2686, 0.1115], ["O", "2c", 0.3845, 0.2639, 0.4322], ["O", "2c", 0.4286, 0.239, 0.7575], ["O", "2c", 0.5427, 0.2409, 0.0714], ["O", "2c", 0.7526, 0.2379, 0.9647], ["Cl", "1a", 0.1498, 0, 0.7852], ["Cl", "1a", 0.7194, 0, 0.6484], ["Cl", "1a", 0.8549, 0, 0.3505], ["Cl", "1b", 0.0959, 0.5, 0.5462], ["Cl", "1b", 0.6737, 0.5, 0.4017], ["Cl", "1b", 0.962, 0.5, 0.8328]]}}, "notes_on_the_results": {"notes": ["Through their 6 O and 4 Cl, La1 and La3 each share faces with 2 La and 2 Th, edges with 2 La, 2 Th and 3 Ta, and corners with 4 La. Through its 6 O and 4 Cl, La2 shares faces with 4 Th, edges with 4 La and 3 Ta, and corners with 4 La. Through its 6 O and 4 Cl, La4 shares faces with 4 La, edges with 2 La, 2 Th and 3 Ta, and corners with 2 La and 2 Th. Through its 6 O and 4 Cl, each Th shares faces with 4 La, edges with 3 La, 1 Th and 3 Ta, and corners with 1 La and 3 Th. Through its 6 O, Ta1 shares edges with 5 La and 4 Th. Through its 6 O, Ta2 shares edges with 7 La and 2 Th.", "The formation energy is relative to double hcp La, fcc Th, bcc Ta, O₂ molecules and Cl₂ molecules.", "No moments survive from a start with parallel spins.", "The band gap is indirect, from Γ to the zone-boundary point k = (0.5, 0, 0). The least direct gap lies at Γ. Here k is in the reciprocal axes of the conventional cell."]}, "run_times": {"relaxation_and_ground_state": ["The learned potential PET-MAD, first guess at the structure, which DFT may not use (26 atoms): 17 s on 4 vCPUs (AMD EPYC).", "Our DFT code, r²SCAN single point, 2 runs (26 atoms): 20 s (24 k-points, spin-polarised) and 25 s (96 k-points) on 16 vCPUs (Intel Xeon).", "Our DFT code, r²SCAN single point (26 atoms, 16 k-points): 29 s on 4 vCPUs (Intel Xeon).", "Our DFT code, r²SCAN relaxation (26 atoms, 24 k-points, 6 steps): 39 s on 16 vCPUs (Intel Xeon).", "Our DFT code, r²SCAN single point with band energies, 2 runs (26 atoms, 24 k-points): 23 s (bands at 21 k-points) and 37 s (bands at 76 k-points) on 16 vCPUs (Intel Xeon).", "Our DFT code, r²SCAN+SOC single point with band energies (26 atoms, 16 k-points, bands at 13 k-points): 44 s on 16 vCPUs (Intel Xeon).", "Together these used 53 vCPU-minutes."]}}